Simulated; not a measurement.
{"formula": "FeRuRhGe", "space_group": "F-43m", "property": "Mössbauer parameters", "of": {"nucleus": "99Ru"}, "method": {"name": "r²SCAN", "program": "dft", "known_error": "In our tests its isomer shifts missed 11 measured ones by 0.06 mm/s on average, of a range of 1.9."}, "notes": ["The parameters are for atoms at rest. Velocities are for the γ ray of 89.4 keV.", "The hyperfine field rests on the calculated magnetic order, leaves out its orbital and dipolar parts, which can be as large, and isn't given as a value. In our tests on two oxides, with parallel spins, it was 0.9 and 2.9 times the measured one.", "The isomer shift is against Ru metal, from the density at the nucleus by a straight line that is fitted to the measured shifts of 11 sites. Four of those are complex ions, which we calculated in salts of our own choice.", "The remaining notes are on the crystal's structure and ground state.", "r²SCAN puts the magnetic metals Cr, Fe and Co too low in energy beside many of their compounds, so one that has been made can seem unstable, most of all where that element is among its competing phases.", "r²SCAN can give a metal moments that are too large, or that the real one lacks, and can choose the wrong order."], "caution": "The crystal's structure or ground state is in some doubt; see the notes after the results.", "structure": {"cell": {"a": 5.983}, "sites": [["Fe", "4a", 0, 0, 0], ["Ru", "4c", 0.25, 0.25, 0.25], ["Rh", "4d", 0.75, 0.75, 0.75], ["Ge", "4b", 0.5, 0.5, 0.5]], "relaxed_in": "r²SCAN", "starting_structure": "a calculated one from the Alexandria database"}, "values": {"sites": {"Ru": {"isomer_shift_mm_per_s": -0.55, "quadrupole_coupling_mm_per_s": 0, "contact_hyperfine_field_T": null}}}, "ground_state": {"method": "r²SCAN", "program": "dft", "energy_above_hull_meV_per_atom": 2, "magnetic_order": "ferromagnetic"}, "notes_on_the_results": {"notes": ["At Ru the calculation gives a contact hyperfine field of −40.3 T, counted as positive along the crystal's net spin moment.", "By Löwdin's projections, Ru's d orbitals hold 7.59 electrons. These counts move charge from anions to cations, so they compare only between sites with like neighbours, and to about 0.03 electron.", "The remaining notes are on the crystal's structure and ground state.", "The ground state leaves out spin–orbit coupling, which is strong on Ru, and can change or remove the moments, and with them the order and any gap."]}, "run_times": {"this_property": ["r²SCAN single point with electric field gradients (4 atoms, 27×27×27 k-mesh, spin-polarised): 54 s on 16 vCPUs (AMD EPYC).", "r²SCAN single point with electric field gradients (4 atoms, 19×19×19 k-mesh, spin-polarised): 44 s on 4 vCPUs (AMD EPYC).", "r²SCAN single point (4 atoms, 16×16×16 k-mesh, spin-polarised): 48 s on 4 vCPUs (AMD EPYC).", "Together these used 21 vCPU-minutes."]}}